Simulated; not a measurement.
{"formula": "Na3Ba7Pd2", "space_group": "Cmmm", "property": "relaxed structure and formation energy", "method": {"name": "r²SCAN", "program": "dft", "known_error": "On alloys and other crystals with few anions or none in our tests, it missed measured formation enthalpies by 0.05 eV per atom and volumes by 1.5% on average. Its competing phases and elements may have used any of our builds. Put on one zero, their energies agreed within 0.13 meV per atom in nine of ten, but about one magnetic run in fifty ended in another state."}, "notes": ["A learned potential took the relaxation's first steps, and DFT finished it. No distortion of lower symmetry was looked for, except any that an order of spins or orbitals brings, so the crystal may be unstable against one.", "The hull is built from a list of measured and predicted phases of these elements, in the same method. Most of those were relaxed by a learned potential and then loosely by DFT, which in a few left the potential's cell as it was.", "In our tests the cohesive energies of 22 transition metals missed by 0.4 eV per atom on average, and a compound carries its elements' errors in proportion.", "The states at the Fermi level are averaged over about 0.1 eV.", "A label such as Na1 counts that element's sites, in the structure's order.", "The formation energy is relative to bcc Na, bcc Ba and fcc Pd (ferromagnetic in r²SCAN, unlike the real metal; the moments lower that metal by about 10 meV per Pd atom).", "Our list of phases has no other structure of this formula, so none was compared."], "values": {"formation_energy_eV_per_atom": -0.23, "energy_above_hull_meV_per_atom": 21, "cohesive_energy_eV_per_atom": 2.37, "band_gap_eV": 0.0, "states_at_fermi_level_per_eV_per_atom": 0.74, "unenhanced_sommerfeld_coefficient_mJ_per_K2_per_mol_of_atoms": 1.76, "density_g_per_cm3": 3.34, "volume_Å3_per_atom": 51.49, "magnetic_order": "none", "dimensions_of_bonding": 3, "is_polar": false, "nearest_neighbours_Å": {"Ba–Pd": 3.09, "Na–Na": 4.27, "Na–Ba": 4.3}, "neighbours": {"Na1": "12 Ba (4 at 4.44, 4 at 4.46 and 4 at 4.49 Å) [cuboctahedron]", "Na2": "2 Na at 4.27 Å and 10 Ba at 4.30 to 4.50 Å [cuboctahedron]", "Ba1, Ba2 and Ba3": "2 Pd at 3.15 to 3.17 Å (178 to 180° apart), 8 Ba at 4.40 to 4.50 Å and 4 Na at 4.44 to 4.50 Å", "Ba4": "1 Pd at 3.09 Å, 6 Na (2 at 4.30 and 4 at 4.46 Å) and 6 Ba (2 at 4.35, 2 at 4.40 and 2 at 4.45 Å)", "Pd": "6 Ba at 3.09 to 3.17 Å [octahedron]"}, "lowest_mixture_of_other_formulas": [{"formula": "Na3Ba3Pd", "space_group": "Fd-3m", "share_of_atoms": 0.583, "formation_energy_eV_per_atom": -0.228, "structure_is_by_analogy": true}, {"formula": "Ba4Pd", "space_group": "P2/m", "share_of_atoms": 0.417, "formation_energy_eV_per_atom": -0.285, "structure_is_from": "OQMD"}], "energy_above_that_mixture_meV_per_atom": 21}, "structure": {"cell": {"a": 6.316, "b": 31.054, "c": 6.3}, "sites": [["Na", "2a", 0, 0, 0], ["Na", "4i", 0, 0.2038, 0], ["Ba", "2c", 0.5, 0, 0.5], ["Ba", "4i", 0, 0.3995, 0], ["Ba", "4j", 0, 0.103, 0.5], ["Ba", "4j", 0, 0.2981, 0.5], ["Pd", "4j", 0, 0.3978, 0.5]], "relaxed_in": "r²SCAN", "before_relaxation": {"source": "a calculated one from the Alexandria database", "space_group": "Cmmm", "cell": {"a": 6.353, "b": 30.982, "c": 6.312}, "sites": [["Na", "2a", 0, 0, 0], ["Na", "4i", 0, 0.2023, 0], ["Ba", "2c", 0.5, 0, 0.5], ["Ba", "4i", 0, 0.3992, 0], ["Ba", "4j", 0, 0.1045, 0.5], ["Ba", "4j", 0, 0.2966, 0.5], ["Pd", "4j", 0, 0.397, 0.5]]}}, "notes_on_the_results": {"notes": ["The relaxed crystal is itself among the listed phases, one from Alexandria.", "No moments survive from a start with parallel spins."]}, "run_times": {"relaxation_and_ground_state": ["The learned potential PET-MAD, first guess at the structure, which DFT may not use (12 atoms): 9 s on 4 vCPUs (Intel Xeon).", "r²SCAN single point, 2 runs (12 atoms): 23 s (60 k-points, light settings) and 74 s (24 k-points, spin-polarised) on 4 vCPUs (Intel Xeon).", "r²SCAN single point (12 atoms, 60 k-points, spin-polarised, light settings): 27 s on 16 vCPUs (Intel Xeon).", "r²SCAN relaxation, 2 runs (12 atoms): 24 s (60 k-points, 5 steps) and 28 s (144 k-points, 3 steps) on 16 vCPUs (Intel Xeon).", "r²SCAN single point with band energies (12 atoms, 80 k-points, bands at 99 k-points): 33 s on 16 vCPUs (Intel Xeon).", "Together these used 37 vCPU-minutes."]}}